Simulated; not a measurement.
{"formula": "CrSeS", "space_group": "P-6m2", "property": "Bader charges", "method": {"name": "r²SCAN+rVV10, with Bader's analysis of the density", "program": "our DFT code", "known_error": "In our tests on over 100 crystals, our DFT code's and VASP's mean charges of an element differed by 0.01 e in the median, and by about 0.3 e at most, in perchlorates, where our DFT code's match a calculation with all the electrons."}, "notes": ["Sites are numbered by element in the order of the structure's list, and are given only where an element's atoms differ by 0.05 e or more.", "A Bader charge is not an oxidation state: in a salt it's usually smaller, and in an alloy it also counts how the atoms share the space.", "Our own script averages the atoms' charges, and gives any maximum of the density on a bond between two like atoms of a non-metal or metalloid to those atoms.", "The remaining notes are on the crystal's structure and ground state.", "r²SCAN+rVV10 can choose the wrong magnetic order, or give one to a crystal that really has none."], "caution": "The crystal's structure or ground state is in some doubt; see the notes after the results.", "values": {"mean_charges_e": {"Cr": 1.21, "Se": -0.54, "S": -0.67}, "charges_of_unlike_sites_e": {"Cr1": 1.1, "Cr2": 1.32}, "mean_basin_volumes_Å3": {"Cr": 9.5, "Se": 24.1, "S": 22.3}}, "structure": {"cell": {"a": 3.211, "c": 12.511}, "sites": [["Cr", "1a", 0, 0, 0], ["Cr", "1b", 0, 0, 0.5], ["Se", "2h", "1/3", "2/3", 0.1274], ["S", "2i", "2/3", "1/3", 0.3855]], "relaxed_in": "r²SCAN+rVV10", "starting_structure": "a calculated one from the Open Quantum Materials Database"}, "ground_state": {"method": "r²SCAN+rVV10", "program": "our DFT code", "energy_above_hull_meV_per_atom": 214, "magnetic_order": "antiferromagnetic"}, "notes_on_the_results": {"notes": ["The remaining notes are on the crystal's structure and ground state.", "A non-collinear magnetic order, of which none was calculated, is likely to be lower.", "In its magnetic order, a distortion strains the crystal by up to 0.6% and shifts atoms by up to 0.01 Å, which is averaged out in the structure that is given.", "Calculated moments can open a gap as narrow as this crystal's in one that is really a metal, as r²SCAN's do in TaSe₂, though a real gap may also be wider."]}, "run_times": {"this_property": ["Our DFT code, r²SCAN+rVV10 single point with Bader charges (24 atoms, 210 k-points, spin-polarised): 1.9 min on 16 vCPUs (AMD EPYC)."]}}